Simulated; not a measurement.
{"formula": "La2Zr2O7", "space_group": "Fd-3m", "property": "point defect", "of": {"defect": "interstitial Zr"}, "method": {"name": "DD-RSH-CAM supercell at one k-point, with the atoms held where r²SCAN left them after a search in PBEsol, and corrected for its size", "program": "VASP 6.6.1, with our DFT code for the band gap and the permittivities, and pydefect 0.10.1 for the correction", "known_error": "This sort of defect wasn't checked systematically, but donors' levels deeper than 0.1 eV were 0.4 eV from measured ones on average, and anion vacancies' 0.2 eV."}, "notes": ["Where Zr has a partly filled d or f shell, its levels are less sure, since its structures and spins are r²SCAN's, and a hybrid too can misplace such a shell.", "Each charge's spin was chosen in PBEsol, at a k-point that splits degenerate levels, so a higher one may be the true one. Only its likeliest places were calculated, so a lower one may have been missed. Only the nearest neighbours are listed, so longer bonds may be left out.", "The remaining notes are on the crystal's structure and ground state.", "The gap in r²SCAN is typically 20 to 30% too narrow, by our tests."], "caution": "Some of these results are doubtful; see the notes after them.", "structure": {"origin_choice": 2, "cell": {"a": 10.814}, "sites": [["La", "16c", 0, 0, 0], ["Zr", "16d", 0.5, 0.5, 0.5], ["O", "8a", 0.125, 0.125, 0.125], ["O", "48f", 0.4184, 0.125, 0.125]], "relaxed_in": "r²SCAN", "starting_structure": "a measured one from the Crystallography Open Database"}, "values": {"host_band_gap_eV": 6.72, "stable_charges": null, "transition_levels": [{"charges": "+4/+3", "above_valence_band_eV": 4.7, "below_conduction_band_eV": 2.03}, {"charges": "+3/+2", "above_valence_band_eV": 4.76, "below_conduction_band_eV": 1.97}, {"charges": "+2/-2", "above_valence_band_eV": 5.39, "below_conduction_band_eV": 1.33}, {"charges": "-2/-4", "above_valence_band_eV": null, "below_conduction_band_eV": null}]}, "ground_state": {"method": "r²SCAN", "program": "our DFT code", "energy_above_hull_meV_per_atom": 0, "magnetic_order": "none"}, "notes_on_the_results": {"notes": ["Charges from +4 to −4 were calculated, in a supercell of 88 atoms whose images lie 10.8 Å apart. There, at one mean-value k-point, away from Γ, VASP relaxed 21 defect structures with PBEsol, and then, with r²SCAN, the best at each charge that the defect held. A relaxation stops, often at its first step in the second functional, once it is predicted to gain under 4 meV more in the first or 8 meV in the second, and that gain is counted. One that runs out of steps may have up to 50 meV left. The size correction (after Kumagai and Oba) uses a static permittivity of 30.", "VASP then ran DD-RSH-CAM on nine of the defect's structures and on the perfect cell, with the atoms held. Those are the states that were stable in r²SCAN or might become so, and the hybrid hasn't tested any other charge. The valence-band top is the perfect cell's highest level, moved by r²SCAN's step from its k-point to the true top, and the gap of 6.7 eV is DD-RSH-CAM's by our DFT code. DD-RSH-CAM's share of exact exchange falls from 100% at short range to 22% at long range, which is the inverse of the crystal's electronic permittivity, and is half way between at 0.3 Å. Where a band edge is made of d levels whose shell isn't full, DD-RSH-CAM's gap can be far too wide: by 1 to 3 eV in the monoxides from MnO to NiO (Liu et al., 2020, J. Phys.: Condens. Matter 32, 015502). In our tests it is 0.7 eV too wide in TiO₂, whose shell is empty, and in LiCoO₂, whose cobalt has no moment, it is 6.5 eV where HSE06 gives 4.2.", "The study in r²SCAN has these doubts. At a charge of −4, but for the move of the conduction-band bottom to HSE06's, electrons are bound hardly more deeply than in the perfect crystal, if at all, and may lie on the host. So that charge isn't counted. Whether a charge more negative than −2 is stable isn't known, since that turns on an energy that this method can't give. The hybrid ran only on its structures, so a level beside a charge of −4 isn't settled here either.", "As the Fermi level rises through the gap, the defect's charge seems to go from +4 to +3, then +2, then −2, then −4. (+4/+3) lies 4.70 eV above the valence-band top and 2.03 eV below the conduction-band bottom. (+3/+2) lies 4.76 eV above the valence-band top and 1.97 eV below the conduction-band bottom. (+2/−2) lies 5.39 eV above the valence-band top and 1.33 eV below the conduction-band bottom. It takes more than one electron at once (negative U), and there the charge +1 lies 0.21 eV higher, 0 lies 0.27 eV higher and −1 lies 0.29 eV higher. (−2/−4) isn't settled, and came out 5.48 eV above the valence-band top and 1.25 eV below the conduction-band bottom. It takes more than one electron at once, but there the charge −3 lies 0.08 eV higher, so near that a negative U isn't shown.", "Counting from the valence-band top, the study from r²SCAN's energies, in HSE06's gap of 5.6 eV, has (+4/+3) at 3.85 eV; (+3/+2) at 3.86 eV; (+2/−2) at 4.36 eV; (−2/−4) at 4.49 eV. That puts (+4/+3) 1.76 eV, (+3/+2) 1.74 eV, (+2/−2) 1.24 eV and (−2/−4) 1.11 eV below HSE06's conduction-band bottom. Not all of that study's levels are settled.", "At a charge of +4, it has 7 O at 2.06 to 2.33 Å. At a charge of +3, with one unpaired electron and 65% of the atoms' spin on one Zr, it has 7 O at 2.11 to 2.45 Å. At a charge of +2, with two unpaired electrons and 61% of the atoms' spin on one Zr, it has 7 O at 2.17 to 2.45 Å. At a charge of −2, it has 6 O at 2.09 to 2.16 Å. At a charge of −4, it has 6 O at 2.14 Å.", "The charge +3 is stable by only 0.03 eV, which is within this method's error, so it may not be stable at all.", "The remaining notes are on the crystal's structure and ground state.", "Learned potentials relaxed some other structures of this formula and put them higher, and DFT didn't calculate them, so one may still be lower."]}, "run_times": {"this_property": ["Our DFT code, r²SCAN DFPT permittivity and Born charges with their ground state (22 atoms, 3×3×3 k-mesh, further k-points of its own for the field's response): 9 s on 16 vCPUs (AMD EPYC).", "Our DFT code, RPA@r²SCAN dielectric matrix at one q-point with its ground state (22 atoms, 1 k-point, 1,319 empty bands, 150 eV screening cutoff): 14 s on 16 vCPUs (AMD EPYC).", "Our DFT code, DD-RSH-CAM single point (22 atoms, 16 k-points): 42 s on 16 vCPUs (Intel Xeon).", "Our DFT code, r²SCAN single point (22 atoms, 3×3×3 k-mesh): 5 s on 4 vCPUs (AMD EPYC).", "Our DFT code, HSE06 single point (22 atoms, 16 k-points): 23 s on 16 vCPUs (AMD EPYC).", "Our DFT code, r²SCAN single point with band energies (22 atoms, 4×4×4 k-mesh, bands at 4 k-points): 12 s on 4 vCPUs (AMD EPYC).", "Our DFT code, r²SCAN DFPT Γ-point phonons, permittivity and Born charges with their ground state (22 atoms, 3×3×3 k-mesh, further k-points of its own for the field's response): 35 s on 16 vCPUs (AMD EPYC).", "pydefect, finite-size charge corrections, 35 runs: 2 to 4 s each on 4 vCPUs, summing to 97 s.", "Its runs, timed or not, include those on the perfect crystal, and the semilocal search for the defect's structures."]}}